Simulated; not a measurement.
{"material": "Rh(111) on PtCoO₂(01−12) (delafossite structure)", "family": "metal films on metallic oxides", "design": {"metal": "Rh(111)", "substrate": "PtCoO2(01-12)"}, "interface": "Rh(111) on PtCoO₂(01−12) (delafossite structure)", "metal_structure": "fcc", "model": "A clean film on a clean face, at 0 K. It is strained to a common cell with at least six of its atoms to a layer, and never to a smaller one or a multiple of that, even where the two lattices match, so it usually meets the face at many different sites. The work of adhesion is the work to part them, or twice the metal's surface energy if that is less. The contact angle follows from it by the Young–Dupré equation.", "method": "r²SCAN+rVV10 with PAW at 450 eV, in the DFT code. The learned potential PET-MAD searched for the face's reconstruction and the film's placing, and DFT relaxed the lowest that it found, with the ceramic's lower half held and the film's outer layers rigid. There is no dipole correction. Each material's crystal and surface energy, and an insulator's band edges, were calculated once beforehand, and aren't among this design's timed runs.", "check_against_measurements": {"summary": "No measurement of wetting was found for these crystals, so the values are unchecked. On insulating oxides and halides, the same method's changes were 0.73 J/m² off, against 0.84 for predicting none.", "properties": {}}, "known_limit": "The work to part is the strained film's, while the metal's surface energy is the unstrained one. The contact angle, the cap on the work of adhesion and any interface energy therefore mix the two, and may be biased where the strain changes the film's area by over 5%, as it does in this cell. The size of that bias wasn't calculated. There is no Hubbard U, and no spin unless the metal is a magnet, so the oxide's metal ions at the cut face may be poorly described.", "work_of_adhesion_J_per_m2": 2.67, "work_to_part_J_per_m2": 2.67, "work_to_part_before_sides_relax_J_per_m2": 2.92, "work_to_part_by_PET_MAD_J_per_m2": 2.14, "contact_angle_degrees": 90, "metal_surface_energy_J_per_m2": 2.67, "ceramic_surface_energy_mean_of_both_faces_J_per_m2": 1.89, "first_layer_above_highest_ceramic_atom_angstrom": 1.93, "first_layer_to_nearest_ceramic_atom": {"Rh–O": {"least_angstrom": 2.06, "mean_angstrom": 2.65}, "Rh–Co": {"least_angstrom": 2.47, "mean_angstrom": 3.08}, "Rh–Pt": {"least_angstrom": 2.61, "mean_angstrom": 3.13}}, "in_the_top_angstrom_of_a_cell_of_the_bare_face": "1 O, 1 Co and 1 Pt", "area_angstrom2": 69.0, "film_principal_strains": [-0.0261, -0.0493], "angle_as_laid_between_film_shortest_in_plane_bond_and_face_shortest_repeat_degrees": 23.6, "k_mesh": [4, 3, 1], "crystals": ["PtCoO₂ is indexed in R-3m, with a = 2.811 Å, c = 17.763 Å, as DFT relaxed it. It started from the Materials Project's entry mp-19210, which PET-MAD relaxed first."], "structure_relaxed_by_PET_MAD": {"cell_angstrom": [[2.811, 6.14, 0.0], [-8.434, 6.14, 0.0], [0.0, 0.0, 27.675]], "elements": ["O", "O", "O", "O", "Co", "Co", "Co", "Co", "Pt", "Pt", "Pt", "Pt", "O", "O", "O", "O", "O", "O", "O", "O", "Co", "Co", "Co", "Co", "Pt", "Pt", "Pt", "Pt", "O", "O", "O", "O", "O", "O", "O", "O", "Co", "Co", "Co", "Co", "Pt", "Pt", "Pt", "Pt", "O", "O", "O", "O", "O", "O", "O", "O", "Co", "Co", "Co", "Co", "Pt", "Pt", "Pt", "Pt", "O", "O", "O", "O", "Rh", "Rh", "Rh", "Rh", "Rh", "Rh", "Rh", "Rh", "Rh", "Rh", "Rh", "Rh", "Rh", "Rh", "Rh", "Rh", "Rh", "Rh", "Rh", "Rh", "Rh", "Rh", "Rh", "Rh", "Rh", "Rh", "Rh", "Rh", "Rh", "Rh", "Rh", "Rh", "Rh", "Rh", "Rh", "Rh", "Rh", "Rh", "Rh", "Rh", "Rh", "Rh", "Rh", "Rh", "Rh", "Rh", "Rh", "Rh"], "positions_angstrom": [[-5.624, 9.327, 5.5], [-2.812, 9.327, 5.5], [-0.001, 3.188, 5.5], [-2.812, 3.188, 5.5], [-4.218, 10.397, 6.016], [-4.218, 4.258, 6.016], [1.405, 4.258, 6.016], [-1.407, 4.258, 6.016], [-5.624, 7.451, 6.072], [-2.812, 7.451, 6.072], [-0.001, 1.312, 6.072], [-0.001, 7.451, 6.072], [-5.623, 11.619, 6.495], [-5.623, 5.479, 6.495], [-0.001, 5.479, 6.495], [-2.812, 5.479, 6.495], [-4.217, 9.992, 7.828], [-4.217, 3.852, 7.828], [1.406, 3.852, 7.828], [-1.406, 3.852, 7.828], [-5.623, 11.143, 8.325], [-5.623, 5.004, 8.325], [0.0, 5.004, 8.325], [-2.811, 5.004, 8.325], [-4.217, 8.072, 8.358], [-1.405, 8.072, 8.358], [-7.028, 8.072, 8.358], [-1.405, 1.933, 8.358], [-4.217, 6.148, 8.867], [-1.406, 6.148, 8.867], [-7.028, 6.148, 8.867], [1.406, 6.148, 8.867], [-5.616, 10.65, 10.167], [-5.628, 4.503, 10.163], [0.01, 4.509, 10.16], [-2.812, 4.501, 10.154], [-7.029, 5.655, 10.709], [-4.221, 5.634, 10.695], [1.417, 5.652, 10.697], [-1.403, 5.639, 10.685], [-5.621, 8.717, 10.692], [-2.819, 8.709, 10.676], [0.013, 2.576, 10.677], [-2.808, 2.568, 10.665], [-5.614, 6.786, 11.24], [-2.817, 6.772, 11.212], [0.006, 0.662, 11.224], [0.003, 6.785, 11.207], [-7.03, 5.179, 12.562], [-4.217, 5.112, 12.537], [1.429, 5.15, 12.541], [-1.401, 5.111, 12.506], [-5.591, 6.306, 13.098], [-2.808, 6.27, 13.057], [-0.0, 0.178, 13.147], [0.001, 6.255, 13.057], [-4.199, 9.393, 13.027], [-4.22, 3.174, 13.008], [1.404, 3.22, 13.052], [-1.42, 3.193, 12.998], [-4.163, 7.466, 13.529], [-1.419, 7.37, 13.495], [-6.978, 7.43, 13.582], [-1.468, 1.29, 13.581], [-1.969, 4.016, 15.48], [0.684, 7.575, 15.591], [0.393, 5.031, 15.271], [-4.045, 5.53, 15.534], [-1.472, 9.156, 15.626], [-1.693, 6.605, 15.4], [-6.241, 7.079, 15.514], [-3.565, 10.658, 15.43], [-3.843, 8.088, 15.522], [-8.284, 8.676, 15.642], [-5.702, 12.161, 15.624], [-5.917, 9.663, 15.468], [-1.082, 5.239, 17.654], [-1.318, 2.683, 17.795], [1.25, 6.234, 17.8], [-3.186, 6.757, 17.745], [-3.43, 4.212, 17.792], [-0.835, 7.776, 17.767], [-5.306, 8.289, 17.761], [-5.546, 5.74, 17.715], [-2.972, 9.307, 17.746], [-7.405, 9.842, 17.769], [-7.649, 7.272, 17.804], [-5.062, 10.838, 17.781], [-0.22, 6.43, 19.988], [-0.454, 3.871, 19.988], [-0.689, 1.313, 19.988], [-2.329, 7.964, 19.988], [-2.563, 5.406, 19.988], [-2.797, 2.848, 19.988], [-4.437, 9.499, 19.988], [-4.672, 6.941, 19.988], [-4.906, 4.383, 19.988], [-6.546, 11.034, 19.988], [-6.78, 8.476, 19.988], [-7.014, 5.918, 19.988], [-1.938, 4.042, 22.175], [0.639, 7.623, 22.175], [0.404, 5.065, 22.175], [-4.047, 5.577, 22.175], [-1.47, 9.158, 22.175], [-1.704, 6.6, 22.175], [-6.155, 7.112, 22.175], [-3.578, 10.693, 22.175], [-3.813, 8.135, 22.175], [-8.264, 8.647, 22.175], [-5.687, 12.228, 22.175], [-5.921, 9.67, 22.175]]}, "structure_relaxed_by_DFT": {"cell_angstrom": [[2.811, 6.14, 0.0], [-8.434, 6.14, 0.0], [0.0, 0.0, 27.675]], "elements": ["O", "O", "O", "O", "Co", "Co", "Co", "Co", "Pt", "Pt", "Pt", "Pt", "O", "O", "O", "O", "O", "O", "O", "O", "Co", "Co", "Co", "Co", "Pt", "Pt", "Pt", "Pt", "O", "O", "O", "O", "O", "O", "O", "O", "Co", "Co", "Co", "Co", "Pt", "Pt", "Pt", "Pt", "O", "O", "O", "O", "O", "O", "O", "O", "Co", "Co", "Co", "Co", "Pt", "Pt", "Pt", "Pt", "O", "O", "O", "O", "Rh", "Rh", "Rh", "Rh", "Rh", "Rh", "Rh", "Rh", "Rh", "Rh", "Rh", "Rh", "Rh", "Rh", "Rh", "Rh", "Rh", "Rh", "Rh", "Rh", "Rh", "Rh", "Rh", "Rh", "Rh", "Rh", "Rh", "Rh", "Rh", "Rh", "Rh", "Rh", "Rh", "Rh", "Rh", "Rh", "Rh", "Rh", "Rh", "Rh", "Rh", "Rh", "Rh", "Rh", "Rh", "Rh", "Rh", "Rh"], "positions_angstrom": [[-5.624, 9.327, 5.5], [-2.812, 9.327, 5.5], [-0.001, 3.188, 5.5], [-2.812, 3.188, 5.5], [-4.218, 10.397, 6.016], [-4.218, 4.258, 6.016], [1.405, 4.258, 6.016], [-1.407, 4.258, 6.016], [-5.624, 7.451, 6.072], [-2.812, 7.451, 6.072], [-0.001, 1.312, 6.072], [-0.001, 7.451, 6.072], [-5.623, 11.619, 6.495], [-5.623, 5.479, 6.495], [-0.001, 5.479, 6.495], [-2.812, 5.479, 6.495], [-4.217, 9.992, 7.828], [-4.217, 3.852, 7.828], [1.406, 3.852, 7.828], [-1.406, 3.852, 7.828], [-5.623, 11.143, 8.325], [-5.623, 5.004, 8.325], [0.0, 5.004, 8.325], [-2.811, 5.004, 8.325], [-4.217, 8.072, 8.358], [-1.405, 8.072, 8.358], [-7.028, 8.072, 8.358], [-1.405, 1.933, 8.358], [-4.217, 6.148, 8.867], [-1.406, 6.148, 8.867], [-7.028, 6.148, 8.867], [1.406, 6.148, 8.867], [-5.618, 10.644, 10.168], [-5.628, 4.496, 10.162], [0.009, 4.499, 10.162], [-2.813, 4.49, 10.154], [-7.03, 5.655, 10.708], [-4.219, 5.631, 10.694], [1.415, 5.648, 10.702], [-1.404, 5.633, 10.685], [-5.62, 8.717, 10.694], [-2.82, 8.704, 10.672], [0.011, 2.568, 10.678], [-2.809, 2.558, 10.665], [-5.612, 6.789, 11.222], [-2.816, 6.774, 11.2], [0.004, 0.659, 11.218], [-0.002, 6.78, 11.204], [-7.024, 5.183, 12.539], [-4.219, 5.108, 12.516], [1.426, 5.145, 12.529], [-1.411, 5.107, 12.487], [-5.59, 6.294, 13.083], [-2.811, 6.254, 13.05], [-0.001, 0.169, 13.14], [-0.003, 6.235, 13.061], [-4.189, 9.385, 12.991], [-4.223, 3.158, 12.983], [1.409, 3.205, 13.021], [-1.436, 3.181, 12.976], [-4.159, 7.461, 13.522], [-1.424, 7.349, 13.508], [-6.968, 7.425, 13.566], [-1.479, 1.279, 13.568], [-1.976, 4.034, 15.467], [0.68, 7.597, 15.554], [0.382, 5.056, 15.364], [-4.064, 5.546, 15.539], [-1.487, 9.171, 15.592], [-1.706, 6.63, 15.417], [-6.24, 7.093, 15.507], [-3.581, 10.667, 15.435], [-3.85, 8.091, 15.508], [-8.286, 8.69, 15.576], [-5.705, 12.178, 15.592], [-5.929, 9.666, 15.437], [-1.087, 5.244, 17.662], [-1.325, 2.688, 17.751], [1.246, 6.246, 17.761], [-3.192, 6.763, 17.728], [-3.433, 4.213, 17.756], [-0.841, 7.785, 17.736], [-5.316, 8.305, 17.742], [-5.551, 5.752, 17.684], [-2.974, 9.316, 17.716], [-7.407, 9.845, 17.74], [-7.664, 7.287, 17.766], [-5.069, 10.855, 17.746], [-0.227, 6.442, 19.958], [-0.462, 3.883, 19.958], [-0.696, 1.325, 19.958], [-2.336, 7.976, 19.958], [-2.57, 5.418, 19.958], [-2.804, 2.86, 19.958], [-4.444, 9.511, 19.958], [-4.679, 6.953, 19.958], [-4.913, 4.395, 19.958], [-6.553, 11.046, 19.958], [-6.787, 8.488, 19.958], [-7.022, 5.93, 19.958], [-1.945, 4.054, 22.145], [0.632, 7.635, 22.145], [0.397, 5.077, 22.145], [-4.054, 5.589, 22.145], [-1.477, 9.17, 22.145], [-1.711, 6.612, 22.145], [-6.162, 7.124, 22.145], [-3.585, 10.705, 22.145], [-3.82, 8.147, 22.145], [-8.271, 8.659, 22.145], [-5.694, 12.24, 22.145], [-5.928, 9.682, 22.145]]}, "run_times": ["search of a film's placings with PET-MAD (112 atoms): 84 s on 16 vCPUs (AMD EPYC).", "r²SCAN+rVV10 relaxation of a slab, 5 runs (48 to 112 atoms): 24 to 517 s each on 16 vCPUs (AMD EPYC, Intel Xeon)."]}